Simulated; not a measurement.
{"step": "CH3CH2I* → C2H5* + I*", "covered_by": "(Cp)*, 3 in the cell, or 1.9 a nm²", "abbreviations": {"Cp": "cyclopentadienyl, C5H5"}, "face": "Ru(0001)", "about": "Part of a network of reactions for the thermal atomic layer deposition of Ru on itself. The slab was cut from the crystal at rev-vdW-DF2's lattice (a = 2.711, c = 4.276 Å), and is 6.4 Å thick, with its lowest 50% of atoms held. In rev-vdW-DF2's tests of this slab with Cl, CO and an adatom, a finer k-mesh than the energies' moved an energy of adsorption by up to 0.01 eV (0.5%), a wider cell (where the site was the same) by 0.01 eV (0.6%), and more held layers by 0.07 eV (3.3%), where the percentages are of those energies' mean size.", "method": "Plane-wave PAW DFT in our DFT code. rev-vdW-DF2 made the structures and vibrations, from starts that learned potentials proposed, and r²SCAN+rVV10, optB88-vdW and RPBE are single points on those structures. optB88-vdW is close kin to rev-vdW-DF2, so their agreement shows little. RPBE has no dispersion, so it binds large fragments too weakly, to the slab and to each other. A star marks what is adsorbed. Energies are electronic, with no zero-point energy unless they say so. PET-MAD ran with D3 dispersion. The slab is Ru100, with its lowest 50 atoms held, in a cell of 1.59 nm² by 25 Å, with a dipole correction. Its k-mesh is 2×2 shifted for structures and 3×3 shifted for energies, which are extrapolated from a Gaussian smearing of 0.2 eV. Each energy had a search for lower electronic states. rev-vdW-DF2's also tested for a magnet, and the other methods have spin only where it found one. In a bond or a structure the slab's atoms are marked (s) and the layer's (l), and z is from the slab's highest atom under the layer alone. Atoms count as bonded within 1.22 times the sum of their covalent radii plus 0.1 Å, and hollows of different stacking aren't told apart. Wavenumbers are with the slab held still, so by the reduced mass the stretch of a bond to one of its atoms is too low, by up to about half where that atom is much the lighter. The layer is held still too, so the stretch of a heavy atom's bond to one of its light atoms can be several times too low. The layer's copies are spectators, and whatever the equation names is added to them. Every structure has that same count, which stay whole on the slab but are arranged anew, and its energy is taken against the layer alone, as its own search arranged it, which needn't be the lowest way. What is added can squeeze the spectators into the rest of a small cell, which can cost more than on a wide face at this coverage. Only a metal atom that is added, bare or in a complex, may bond to spectators, and not if one of its ligands is their like. Any other bond to one counts as another species, and so as another step. Whether such a layer would form, or last at a process's temperature, isn't tested here. Each reactant and product is at its lowest found, in a cell of its own with the whole layer.", "the_layer_alone_in_rev-vdW-DF2": {"copies_by_their_bonds": {"C to 1 Ru (×5)": 3}}, "search": "The learned potential PET-MAD began 18 scans and 40 guesses with the bonds half made, tried tops in 112 further arrangements of the spectators, and refined the lowest. DFT tried 3 of its lowest paths, and a lower one may exist. Moves between sites, of the spectators too, are taken to be faster than the step.", "known_errors": ["Against 15 barriers of small molecules on Ru, Rh, Ir and NiAl, derived from measurements (three are those of functionals that match molecular beams, one of them RPBE), the mean absolute error was 0.41 eV (46% of the mean size) in rev-vdW-DF2, 0.50 (55%) in r²SCAN+rVV10, 0.35 (39%) in optB88-vdW and 0.16 (18%) in RPBE. On average rev-vdW-DF2 put the 7 from the gas 0.56 eV (77%) too low, the 5 splittings on the surface 0.29 eV (31%) too low and the 3 recombinations 0.28 eV (22%) too high. In rev-vdW-DF2, 29 differences between them of over 0.2 eV (0.87 on average) were 58% off, and 86% had the right sign. So rev-vdW-DF2 missed our pass mark (0.2 eV and 25%, with differences under 50% off and 85% right in sign). RPBE met it. Trends between faces are barely tested. No measured case had a halogen, a precursor or a large ligand, or was on Mo or a silicide.", "That check is of clean faces. Among spectators only two values were checked, water's binding among O on Ru and CO's barrier to burning among O on Rh (with 0.44 of a layer, against the measured 0.5), and the mean absolute error was 0.18 eV (20% of the mean size) in rev-vdW-DF2, 0.33 (37%) in r²SCAN+rVV10, 0.18 (21%) in optB88-vdW and 0.27 (30%) in RPBE. These are too few for a pass.", "A lower arrangement may exist. A fragment that is no step's reactant has seldom had such a start.", "Of 161 random states and tops on covered faces, a search twice as long from another seed found one lower by over 0.1 eV for 29 (18%), by 1.12 eV at most, and only a higher one for 25. It found one for 1 of the 2 that had none.", "In 14 random cases with no spin in the narrower cells, VASP's r²SCAN+rVV10 gave the saddles' heights over their two ends within 0.008 eV of this program's on average (1.0% of their mean size), and 0.04 eV at worst."], "outcome": "The top is a saddle that was converged on DFT's forces, with a negative curvature along its mode. DFT relaxations from its two sides gave the structures before and after it. Those could stop at 0.05 eV/Å, so either may be a shelf and no true minimum.", "top_above_the_reactants_eV": {"covered": {"rev-vdW-DF2": 0.11, "r²SCAN+rVV10": 0.12, "optB88-vdW": 0.11, "RPBE": 0.15, "range": "0.04 eV, 33% of their mean size (0.01 eV without RPBE)"}, "clean": {"rev-vdW-DF2": 0.1, "r²SCAN+rVV10": 0.13, "optB88-vdW": 0.11, "RPBE": 0.16}}, "top_above_the_free_molecule_eV": {"covered": {"rev-vdW-DF2": -1.15, "r²SCAN+rVV10": -1.33, "optB88-vdW": -1.15, "RPBE": 0.05, "range": "1.38 eV, 150% of their mean size (0.18 eV without RPBE)", "signs": "differ, but only by RPBE's"}, "clean": {"rev-vdW-DF2": -1.33, "r²SCAN+rVV10": -1.51, "optB88-vdW": -1.28, "RPBE": -0.28}}, "top_above_the_products_eV": {"covered": {"rev-vdW-DF2": 1.51, "r²SCAN+rVV10": 1.74, "optB88-vdW": 1.4, "RPBE": 1.28, "range": "0.46 eV, 31% of their mean size (0.34 eV without RPBE)"}, "clean": {"rev-vdW-DF2": 1.74, "r²SCAN+rVV10": 1.97, "optB88-vdW": 1.63, "RPBE": 1.49}}, "reaction_energy_eV": {"covered": {"rev-vdW-DF2": -1.4, "r²SCAN+rVV10": -1.62, "optB88-vdW": -1.29, "RPBE": -1.13, "range": "0.49 eV, 36% of their mean size (0.33 eV without RPBE)", "signs": "agree"}, "clean": {"rev-vdW-DF2": -1.63, "r²SCAN+rVV10": -1.84, "optB88-vdW": -1.51, "RPBE": -1.32}}, "rise_of_the_top_from_the_clean_face_eV": {"rev-vdW-DF2": 0.17, "r²SCAN+rVV10": 0.18, "optB88-vdW": 0.13, "RPBE": 0.33, "range": "0.20 eV, 99% of their mean size (0.05 eV without RPBE)", "signs": "agree"}, "rates": {"about": "By transition-state theory, at kT/h over the highest in free energy of the top and the two sides, with no tunnelling, diffusion or count of equivalent paths. Where two fragments meet, a constant is per site, and is to be multiplied by both coverages. The adsorbate's atoms vibrate harmonically on a rigid slab, with imaginary modes and those under 50 cm⁻¹ raised to that, which understates the entropy of what is loosely bound. They leave out the layer's own vibrations and the entropy of its arrangements.", "°C": [200, 300, 400], "forward": {"rev-vdW-DF2_zero_point_change_to_the_top_eV": -0.08, "rev-vdW-DF2_prefactor_over_the_top_at_300_°C_per_s": "5.0e+12", "log10_rate_constant_per_s": {"rev-vdW-DF2": [12.4, 12.5, 12.6], "r²SCAN+rVV10": [12.2, 12.4, 12.4], "optB88-vdW": [12.4, 12.5, 12.5], "RPBE": [11.9, 12.1, 12.2], "range": [0.5, 0.4, 0.4], "range_without_RPBE": [0.2, 0.1, 0.2]}}, "backward": {"rev-vdW-DF2_zero_point_change_to_the_top_eV": -0.03, "rev-vdW-DF2_prefactor_over_the_top_at_300_°C_per_s": "3.0e+13", "log10_rate_constant_per_s": {"rev-vdW-DF2": [-2.3, 0.5, 2.5], "r²SCAN+rVV10": [-4.8, -1.6, 0.7], "optB88-vdW": [-1.2, 1.4, 3.3], "RPBE": [0.1, 2.5, 4.2], "range": [4.9, 4.1, 3.5], "range_without_RPBE": [3.6, 3.0, 2.6]}}, "from_the_gas": {"about": "Of an ideal gas that is trapped at every collision, and then either leaves or takes this step, on 15 sites a nm². It assumes a free way to where the path begins, which may be a ready hole in the layer, so the real chance may be orders of magnitude lower.", "collisions_per_site_and_s_at_10_Pa": [6500.0, 5900.0, 5400.0], "log10_chance_per_collision_if_the_way_in_is_free": {"rev-vdW-DF2": [0.0, 0.0, 0.0], "r²SCAN+rVV10": [0.0, 0.0, 0.0], "optB88-vdW": [0.0, 0.0, 0.0], "RPBE": [-3.6, -3.5, -3.4], "range": [3.6, 3.5, 3.4], "range_without_RPBE": [0.0, 0.0, 0.0]}}}, "in_rev-vdW-DF2": {"apart": {"CH3CH2I*": "I to 3 Ru", "C2H5*": "C to 3 Ru; H to 1 Ru (×2)", "I*": "I to 3 Ru"}, "along_the_path": {"before": {"eV_against_the_top_on_the_structures_mesh": -0.11, "parting_C5–I8_Å": 2.34, "bonded": "I to 3 Ru"}, "top": {"eV_against_the_top_on_the_structures_mesh": 0.0, "parting_C5–I8_Å": 2.71, "bonded": "I to 3 Ru"}, "after": {"eV_against_the_top_on_the_structures_mesh": -1.01, "parting_C5–I8_Å": 4.32, "bonded": "H to 3 Ru; I to 3 Ru"}}, "at_the_top": {"bonds_to_the_slab_Å": {"I8–Ru(s)": [2.71, 2.73, 2.94]}, "own_bonds_Å": {"C1–H2": 1.1, "C1–H3": 1.1, "C1–H4": 1.17, "C1–C5": 1.46, "C5–H6": 1.09, "C5–H7": 1.09}, "bader_charge_e": -0.14, "bader_charges_e": {"C1": -0.01, "H2": 0.01, "H3": 0.02, "H4": 0.0, "C5": -0.11, "H6": 0.02, "H7": 0.02, "I8": -0.1}, "work_function_eV": {"the_layer_alone": 3.97, "with_it": 3.8}, "wavenumbers_cm-1": "67i 45 54 75 83 120 142 214 264 558 744 832 961 1069 1147 1238 1335 1398 1431 2154 2948 3013 3040 3130", "to_the_nearest_spectators_Å": ["H3–H(l) 2.31", "I8–H(l) 3.11", "I8–H(l) 3.39"], "structure_Å": "C1 0.00 0.00 3.20; H2 -0.87 0.63 3.45; H3 0.93 0.56 3.36; H4 -0.04 -0.10 2.04; C5 -0.01 -1.30 3.87; H6 0.94 -1.82 4.02; H7 -0.79 -1.53 4.59; I8 -0.98 -3.21 2.20; Ru(s) -2.56 -4.17 -0.08; Ru(s) 0.15 -4.17 -0.09; Ru(s) -1.21 -1.80 -0.10; H(l) 2.81 1.37 2.29; H(l) -2.99 -0.86 2.50; H(l) 2.26 -4.14 2.55"}}, "notes": ["Some of the clean face's values are from a cell of another width.", "Past the top further bonds part, to give C2H4* + H* + I*, so the path doesn't end at the equation's products."], "doubts": ["The barrier to getting through the layer from the gas has no estimate here, and may be what limits this step."], "run_times": ["a search for a fragment's layers with the learned potential PET-MAD (180 atoms): 3,117 s on 16 vCPUs (AMD EPYC).", "anneals by molecular dynamics, and relaxations with a learned potential, and not DFT (130 atoms): 112 s on one shared H100.", "relaxations with a learned potential, and not DFT (130 atoms): 1 s on one shared H100.", "rev-vdW-DF2 relaxation of a slab in our DFT code, 4 runs (130 atoms): 353 to 556 s each on 16 vCPUs (AMD EPYC).", "rev-vdW-DF2 single point on a slab in our DFT code, with a search for lower electronic states, 3 runs (130 to 138 atoms): 96 to 918 s each on 16 vCPUs (AMD EPYC).", "a search for a fragment's poses with the learned potential PET-MAD (108 atoms): 499 s on 16 vCPUs (AMD EPYC).", "a search for a step's saddles with the learned potential PET-MAD, 2 runs (108 to 138 atoms): 1,886 to 2,046 s each on 16 vCPUs (AMD EPYC, Intel Xeon).", "a search for a fragment's poses among spectators with the learned potential PET-MAD (138 atoms): 684 s on 16 vCPUs (Intel Xeon).", "rev-vdW-DF2 search for a saddle and its ends in our DFT code, with the learned potential PET-MAD choosing the steps (138 atoms): 9,599 s on 16 vCPUs (Intel Xeon).", "r²SCAN+rVV10 single point on a slab in our DFT code, with a search for lower electronic states, 2 runs (130 to 138 atoms): 363 to 556 s each on 16 vCPUs (AMD EPYC, Intel Xeon).", "optB88-vdW single point on a slab in our DFT code, with a search for lower electronic states, 2 runs (130 to 138 atoms): 99 to 117 s each on 16 vCPUs (AMD EPYC).", "RPBE single point on a slab in our DFT code, with a search for lower electronic states, 2 runs (130 to 138 atoms): 92 s each on 16 vCPUs (AMD EPYC).", "rev-vdW-DF2 force constants of an adsorbate by finite differences in our DFT code, 2 runs (138 atoms): 779 to 1,651 s each on 16 vCPUs (AMD EPYC, Intel Xeon)."]}